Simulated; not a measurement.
{"formula": "Ca2Ir2Cu", "space_group": "Immm", "property": "plasma frequency and Fermi velocity", "method": {"name": "r²SCAN", "program": "The DFT code and BoltzTraP2 26.3.1", "known_error": "In our tests on 28 metals, its plasma frequencies missed the measured ones by 13% in the median and were mostly too high, most of all in the magnets Fe and FeSn, at 1.7 and 2.6 times the measured."}, "notes": ["BoltzTraP2 interpolated the bands from 320 irreducible k-points. The sums over the Fermi surface are at 300 K, without spin–orbit coupling. The plasma frequency is Drude's, unscreened. All electrons are taken to have one mean free path λ, which isn't calculated. Correlations that make electrons heavier are left out."], "structure": {"cell": {"a": 4.446, "b": 5.031, "c": 8.973}, "sites": [["Ca", "4i", 0, 0, 0.3075], ["Ir", "4g", 0, 0.2561, 0], ["Cu", "2b", 0, 0.5, 0.5]], "relaxed_in": "r²SCAN", "starting_structure": "a calculated one from the Alexandria database"}, "values": {"plasma_frequency_eV": 4.41, "rms_fermi_velocity_1e5_m_per_s": 6.66, "resistivity_times_mean_free_path_1e-16_ohm_m2": 18.4, "lowest_plasma_frequency_eV": 2.05, "highest_plasma_frequency_eV": 6.99, "resistivity_times_mean_free_path_along_best_axis_1e-16_ohm_m2": 7.84, "resistivity_times_mean_free_path_along_worst_axis_1e-16_ohm_m2": 63.0}, "ground_state": {"method": "r²SCAN", "program": "dft", "energy_above_hull_meV_per_atom": 1, "magnetic_order": "none"}, "notes_on_the_results": {"notes": ["The plasma frequency is 6.99 eV along b, 2.30 along a and 2.05 along c, with a root mean square of 4.41. On their own k-mesh, these sums have 0.34 states per eV and atom at the Fermi level.", "The resistivity times λ is 7.84 × 10⁻¹⁶ Ω m² along b, 51.5 along a and 63.0 along c, with a harmonic mean of 18.4."]}, "run_times": {"this_property": ["r²SCAN single point with band energies, 3 runs (5 atoms, 576 k-points): from 16 s (bands at 130 k-points) to 26 s (bands at 320 k-points) on 4 vCPUs (AMD EPYC), summing to 66 s.", "BoltzTraP2, band interpolation and Boltzmann transport, 2 runs (5 atoms, 4 bands): 6 s (130 irreducible k-points) and 7 s (320 irreducible k-points) on 4 vCPUs (AMD EPYC).", "Together these used 5.3 vCPU-minutes."]}}